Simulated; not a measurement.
{"material": "A free film of α-PbO₂-type (Pbcn) GeO2 with (100) faces, 12 layers of cations thick, at its crystal's own lattice, bare", "series": ["A free film of α-PbO₂-type (Pbcn) GeO2 with (100) faces, at its crystal's own lattice, bare. What changes is the thickness."], "method": "Plane-wave PAW DFT in VASP 6.6.1, with static nuclei and a 600 eV cutoff, on a neutral periodic film of Ge24O48 with 14 Å of vacuum and a dipole correction. It was cut from the crystal's r²SCAN+rVV10 structure (indexed on a cell of 4.305, 5.324 and 4.773 Å at 90.0°, 90.0° and 90.0°), with a face of 4.773 × 5.324 Å at 90.0°. Energies are on a 2×3 k-mesh that is shifted off Γ. Levels are on a 4×4 one with Γ, which can miss a band's edge, and so are HSE06's energies, as differences from r²SCAN+rVV10's. One-shot HSE06 is HSE06's energy and levels on r²SCAN+rVV10's orbitals, without self-consistency. There is no vibrational energy, substrate or electrode. The learned potential PET-MAD, with an electrostatic term of ours, relaxed 281 arrangements of a face on 1 cut between the layers of cations, with the inside held, and then 22 whole films. With its steps, r²SCAN+rVV10 relaxed 4 structures, and this is the lowest that keeps the phase. The others ended +0.00, +0.02 and +0.05 eV from it. No larger cell was searched, and no other phase unless the film fell into it. Every atom was free, with no symmetry. The other functionals' values are single points on that structure and on its crystal's. By our own marks, a film keeps its phase if at most a twentieth of its middle layers' bonds break, as few are new, and as vectors they lie within 0.35 Å of the crystal's on average. A bond that moves by over 1.2 Å counts as broken.", "known_errors": ["r²SCAN+rVV10's bare surface energies, as means over Wulff shapes, against 17 measured on oxides, nearly all by calorimetry on powders: 28% off on average (our mark is 25%), and 7 are too large in size; the changes between them are 79% off (mark 50%), and 37 of 49 go the right way. This missed our marks. The measurements disagree too: monoclinic ZrO2 has 3.45 J/m² by its heat of solution (Radha et al., 2009), and 1.93 by that of adsorbing water (Drazin and Castro, 2015).", "r²SCAN+rVV10's shifts of the outer atoms, against 18 from diffraction on TiO2, Al2O3, MgO and ZnO: 64% off on average (our mark is 40%), and 12 are too large in size; 16 of 18 have the right sign. This missed our marks.", "The crystals' ionisation energies in HSE06, one-shot or self-consistent, against 9 from photoemission on oxides and GaN: 7% off on average (our mark is 10%), and 3 are too large in size; the changes between them are 71% off (mark 50%), and 24 of 27 go the right way. This missed our marks.", "A search with twice the effort, from another seed, found a lower form, by over 0.02 J/m², in 0 of 40 bare films that keep their phase. The largest gain was 0.00 J/m², or 0% of their mean surface energy.", "The records give the forms so found, but a film with no such start may have missed as much.", "In PBEsol, Quantum ESPRESSO's energies for each area differ from VASP's by 1.1% on average, in 82 of our bare films.", "On average over the 15 of our bare GeO2 films that had both, one-shot HSE06 differs from self-consistent HSE06 by 0.5% in the energy for each area, +0.01 eV (+0.1%) in the ionisation energy and -0.02 eV (-0.6%) in the gap."], "thickness_at_the_crystal's_density_nm": 2.58, "r²SCAN+rVV10_phase": "Of the 60 bonds that its middle has as cut, it has broken 0, and it has made 0 new. As vectors they lie 0.00 Å from the crystal's. The coordination there is 6.0. So it keeps its phase.", "energies": {"about": "The film's energy over that of its crystal, for the area of its two faces, so it's their mean.", "surface_energy_J_per_m2": {"r²SCAN+rVV10": 2.102, "r²SCAN": 1.81, "PBEsol": 1.629, "LDA": 1.917, "one-shot HSE06": 1.642, "spread_as_percent_of_the_main_value": 23}, "the_compound's_usual_phase": "rutile (P4₂/mnm)", "the_film's_energy_over_that_phase's_crystal_meV_per_cation": {"r²SCAN+rVV10": 377.5, "r²SCAN": 347.9, "PBEsol": 313.3, "LDA": 344.7, "one-shot HSE06": 332.0}, "its_own_crystal's_part_of_that_meV_per_cation": {"r²SCAN+rVV10": 99.7, "r²SCAN": 108.8, "PBEsol": 98.0, "LDA": 91.3, "one-shot HSE06": 115.0}}, "r²SCAN+rVV10_stress": {"about": "The film's stress beyond its crystal's, as the mean of its two faces. It's positive where a face would shrink, and x is along the cell's first axis.", "surface_stress_N_per_m": {"xx": -4.53, "yy": -1.93, "xy": 0.0}}, "levels_eV": {"the_top's_vacuum_over_the_bottom's": {"r²SCAN+rVV10": 0.0, "r²SCAN": 0.0, "PBEsol": 0.0, "LDA": 0.0}, "about_the_edges": "Against the vacuum beside each face. The film's own edges are its last filled and first empty levels, wherever in the film they lie. The crystal's edges are those of the bulk, placed by the mean potential at the middle layers' cations, so they leave out surface states and confinement.", "the_film's_own_edges": {"r²SCAN+rVV10": {"top": {"ionisation_energy": 8.79, "electron_affinity": 6.42}, "bottom": {"ionisation_energy": 8.79, "electron_affinity": 6.42}, "gap": 2.37}, "one-shot HSE06": {"top": {"ionisation_energy": 9.65, "electron_affinity": 6.11}, "bottom": {"ionisation_energy": 9.65, "electron_affinity": 6.11}, "gap": 3.54}}, "the_crystal's_edges": {"r²SCAN+rVV10": {"top": {"ionisation_energy": 9.25, "electron_affinity": 6.47}, "bottom": {"ionisation_energy": 9.25, "electron_affinity": 6.46}, "gap": 2.78}, "one-shot HSE06": {"top": {"ionisation_energy": 10.09, "electron_affinity": 6.15}, "bottom": {"ionisation_energy": 10.09, "electron_affinity": 6.15}, "gap": 3.94}}}, "r²SCAN+rVV10_structure": {"about": "Coordinations are Hoppe's effective ones, with their weighted bond lengths. An anion's charge is Bader's, with its hydrogens'. A face's anions are those down to 1.2 Å under its outer layer of cations.", "space_group_within_0.05_A": "Pca2_1", "its_cut_leaves_two_like_faces": true, "the_crystal": {"coordination": 6.0, "bond_A": 1.89, "bader_charge_e": 2.59, "anions": ["8 O on 3 cations at 1.89 Å, -1.29 e"]}, "layers_of_cations_from_the_top": {"coordination": [4.8, 5.9, 6.0, 6.0, 6.0, 6.0, 6.0, 6.0, 6.0, 6.0, 5.9, 4.8], "bond_A": [1.837, 1.885, 1.891, 1.891, 1.891, 1.891, 1.891, 1.891, 1.891, 1.891, 1.885, 1.837], "bader_charge_e": [2.46, 2.58, 2.58, 2.58, 2.58, 2.58, 2.58, 2.58, 2.58, 2.58, 2.58, 2.46]}, "spacings_between_them_A": [2.117, 2.149, 2.157, 2.154, 2.154, 2.155, 2.154, 2.154, 2.157, 2.149, 2.117], "their_changes_from_the_crystal's_percent": [-1.7, -0.2, 0.2, 0.1, 0.1, 0.1, 0.1, 0.1, 0.2, -0.2, -1.6], "each_face's_anions_and_any_foreign_ones_inside": {"top": ["2 O on 2 cations at 1.79 Å, -1.16 e", "4 O on 3 cations at 1.89 Å, -1.29 e"], "bottom": ["2 O on 2 cations at 1.79 Å, -1.16 e", "4 O on 3 cations at 1.89 Å, -1.29 e"]}, "cell_A": [[4.773, 0.0, 0.0], [0.0, 5.324, 0.0], [0.0, 0.0, 39.7]], "fractional_positions": {"O": "0.5657 0.4067 0.8237; 0.0658 0.5963 0.8236; 0.9304 0.3703 0.7716; 0.4305 0.6322 0.7716; 0.4183 0.1185 0.7707; 0.9183 0.8839 0.7707; 0.0760 0.1114 0.7186; 0.5761 0.8906 0.7186; 0.5764 0.3865 0.7153; 0.0765 0.6155 0.7153; 0.9186 0.3875 0.6648; 0.4186 0.6142 0.6648; 0.9178 0.8873 0.6608; 0.4177 0.1144 0.6608; 0.0763 0.1135 0.6104; 0.5763 0.8880 0.6104; 0.0767 0.6134 0.6067; 0.5767 0.3881 0.6067; 0.9180 0.3880 0.5562; 0.4180 0.6135 0.5562; 0.9180 0.8880 0.5524; 0.4180 0.1135 0.5524; 0.5766 0.8879 0.5019; 0.0766 0.1134 0.5019; 0.5767 0.3879 0.4981; 0.0767 0.6134 0.4981; 0.4182 0.6134 0.4476; 0.9182 0.3878 0.4476; 0.9183 0.8879 0.4439; 0.4183 0.1133 0.4439; 0.5772 0.8878 0.3934; 0.0771 0.1132 0.3934; 0.5768 0.3877 0.3896; 0.0769 0.6132 0.3896; 0.9184 0.3868 0.3392; 0.4184 0.6139 0.3392; 0.4193 0.1137 0.3352; 0.9193 0.8871 0.3352; 0.0772 0.1147 0.2847; 0.5773 0.8858 0.2847; 0.0770 0.6106 0.2814; 0.5770 0.3899 0.2814; 0.4193 0.6174 0.2293; 0.9193 0.3829 0.2293; 0.9315 0.8692 0.2284; 0.4314 0.1311 0.2284; 0.5668 0.9052 0.1764; 0.0668 0.0948 0.1763", "Ge": "0.7676 0.6173 0.7974; 0.2676 0.3855 0.7974; 0.7445 0.1491 0.7441; 0.2445 0.8531 0.7441; 0.7483 0.6574 0.6900; 0.2483 0.3443 0.6900; 0.7472 0.1584 0.6357; 0.2472 0.8432 0.6357; 0.7473 0.6586 0.5814; 0.2473 0.3429 0.5814; 0.7472 0.1586 0.5272; 0.2472 0.8428 0.5271; 0.7473 0.6586 0.4729; 0.2474 0.3427 0.4729; 0.7476 0.1584 0.4186; 0.2476 0.8427 0.4186; 0.7478 0.6580 0.3644; 0.2478 0.3428 0.3643; 0.7491 0.1569 0.3100; 0.2491 0.8438 0.3100; 0.7455 0.6483 0.2559; 0.2455 0.3521 0.2559; 0.2686 0.8842 0.2026; 0.7686 0.1160 0.2025"}}, "run_times": ["a crystal's r²SCAN+rVV10 relaxation in VASP, with steps from PET-MAD, 2 runs (6 to 12 atoms): 347 to 884 s each on 16 vCPUs (AMD EPYC).", "a search of the faces with the learned potential PET-MAD, 2 runs (72 atoms): 79 to 1,126 s each on 16 vCPUs (Intel Xeon).", "a film's r²SCAN+rVV10 relaxation in VASP, with steps from PET-MAD, 6 runs (72 atoms): 1,021 to 2,682 s each on 32 vCPUs (AMD EPYC, Intel Xeon).", "a film's single points in VASP, in r²SCAN+rVV10, r²SCAN, PBEsol and the LDA, with Bader's charges by critic2 (72 atoms): 2,076 s on 32 vCPUs (AMD EPYC).", "a film's one-shot HSE06 single point in VASP, after one in r²SCAN+rVV10 (72 atoms): 3,224 s on 32 vCPUs (AMD EPYC).", "a crystal's single points in VASP, in r²SCAN+rVV10, r²SCAN, PBEsol and the LDA, with Bader's charges by critic2 (12 atoms): 358 s on 8 vCPUs (Intel Xeon).", "a crystal's one-shot HSE06 single point in VASP, after one in r²SCAN+rVV10, 3 runs (6 to 12 atoms): 287 to 1,395 s each on 16 vCPUs (AMD EPYC, Intel Xeon).", "a crystal's single points in VASP, in r²SCAN+rVV10, r²SCAN, PBEsol and the LDA, with Bader's charges by critic2, 2 runs (6 to 12 atoms): 267 to 441 s each on 16 vCPUs (AMD EPYC)."]}